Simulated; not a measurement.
{"formula": "Ca2Si5N8", "space_group": "Cc", "property": "Seebeck coefficient against doping and temperature", "of": {"carriers": "electrons"}, "method": {"name": "Boltzmann equation at a constant relaxation time, on r²SCAN's bands with spin–orbit coupling", "program": "The DFT code and BoltzTraP2 26.3.1", "known_error": "In our only tests with gaps over 1 eV in r²SCAN, on three oxides and TiCoSb, whose gaps reach 2.2 eV, it fell short of all 14 measured coefficients, typically by a third. Our checks add no k-points between the lines that a note describes, so a value can occasionally be off by several times what they show, above all where many bands cross near an edge, as in a supercell."}, "notes": ["Each mass is that of one parabolic band with as many electrons and the same conductivity or Seebeck coefficient.", "The values without an axis are for grains of all orientations side by side. In so low a symmetry the axes are the conductivity's principal ones, which are found anew at each doping and temperature.", "While one sign of carrier conducts, the coefficient depends on how the relaxation time changes with energy, and not on its length. The second set of values has scattering in proportion to the density of states, which in doped crystals missed measurements by more, nearly always falling short, and sometimes had the wrong sign.", "The highest power factor is sought among the dopings of 10¹⁷ to 10²¹ per cm³ that give the coefficient the carriers' own sign, and leave the Fermi level within 0.5 eV of the gap.", "Doping only moves the Fermi level in the static crystal's bands, which is crude at 10²¹ per cm³. Phonon drag and polarons are left out, and whether the crystal can be so doped or so heated isn't calculated.", "The remaining notes are on the crystal's structure and ground state.", "The gap in r²SCAN is typically 20 to 30% too narrow, by our tests."], "values": {"net_doping_per_cm3": [1e+18, 1e+19, 1e+20, 1e+21], "seebeck_coefficient_microvolt_per_K": {"300 K": [-422, -230, -79, -17], "600 K": [-514, -318, -140, -34], "900 K": [-568, -371, -185, -55]}, "seebeck_coefficient_with_scattering_by_density_of_states_microvolt_per_K": {"300 K": [-374, -185, -47, 15], "600 K": [-460, -265, -92, 21], "900 K": [-510, -313, -128, 16]}, "seebeck_coefficient_by_axis_microvolt_per_K": {"best conducting": {"300 K": [-422, -230, -78, null], "600 K": [-512, -316, -138, -51], "900 K": [-565, -368, -181, -78]}, "second": {"300 K": [-423, -231, -80, null], "600 K": [-517, -321, -144, null], "900 K": [-576, -378, -194, null]}, "third": {"300 K": [-421, -229, -78, null], "600 K": [-512, -316, -138, null], "900 K": [-564, -367, -179, null]}}, "conductivity_over_relaxation_time_1e18_per_ohm_m_s": {"300 K": [0.047, 0.47, 4.3, null], "600 K": [0.044, 0.44, 4.1, null], "900 K": [0.04, 0.4, 3.7, null]}, "conductivity_over_relaxation_time_by_axis_1e18_per_ohm_m_s": {"best conducting": {"300 K": [0.053, 0.52, 4.8, 30], "600 K": [0.049, 0.48, 4.5, 29], "900 K": [0.044, 0.44, 4.1, 27]}, "second": {"300 K": [0.045, 0.45, 4.2, null], "600 K": [0.043, 0.43, 4.0, null], "900 K": [0.04, 0.4, 3.8, null]}, "third": {"300 K": [0.043, 0.43, 3.9, null], "600 K": [0.04, 0.4, 3.7, null], "900 K": [0.036, 0.36, 3.3, null]}}, "fermi_level_above_the_conduction_band_bottom_eV": {"300 K": [-0.06, 0.01, 0.12, 0.47], "600 K": [-0.18, -0.06, 0.1, 0.46], "900 K": [-0.32, -0.14, 0.07, 0.43]}, "conductivity_mass_in_electron_masses": {"300 K": [0.6, 0.6, 0.65, null], "600 K": [0.64, 0.65, 0.69, null], "900 K": [0.71, 0.71, 0.75, null]}, "seebeck_mass_in_electron_masses": {"300 K": [0.57, 0.57, 0.59, 0.56], "600 K": [0.58, 0.59, 0.6, 0.57], "900 K": [0.6, 0.6, 0.6, 0.62]}, "highest_power_factor_over_relaxation_time_1e10_W_per_m_K2_s": {"300 K": null, "600 K": null, "900 K": null}, "doping_at_that_power_factor_per_cm3": {"300 K": null, "600 K": null, "900 K": null}, "seebeck_coefficient_at_that_power_factor_microvolt_per_K": {"300 K": null, "600 K": null, "900 K": null}, "gap_of_these_bands_eV": 3.8}, "structure": {"cell": {"a": 14.338, "b": 5.599, "c": 9.679, "beta": 111.99}, "sites": [["Ca", "4a", 0, 0.2361, 0], ["Ca", "4a", 0.1093, 0.2464, 0.6957], ["Si", "4a", 0.0571, 0.1941, 0.3511], ["Si", "4a", 0.2538, 0.0034, 0.061], ["Si", "4a", 0.2552, 0.2904, 0.3159], ["Si", "4a", 0.3549, 0.4977, 0.124], ["Si", "4a", 0.3618, 0.208, 0.866], ["N", "4a", 0.1283, 0.0098, 0.4944], ["N", "4a", 0.1306, 0.3437, 0.271], ["N", "4a", 0.2949, 0.258, 0.1677], ["N", "4a", 0.295, 0.017, 0.4138], ["N", "4a", 0.3027, 0.2476, 0.6737], ["N", "4a", 0.3331, 0.4859, 0.9329], ["N", "4a", 0.4803, 0.4968, 0.7155], ["N", "4a", 0.4861, 0.1395, 0.9275]], "relaxed_in": "r²SCAN", "starting_structure": "a calculated one from the Materials Project"}, "ground_state": {"method": "r²SCAN", "program": "dft", "energy_above_hull_meV_per_atom": 0, "magnetic_order": "none"}, "notes_on_the_results": {"notes": ["The bands have a gap of 3.80 eV, against a gap of 3.80 eV without spin–orbit coupling.", "Within 0.3 eV of their bottom, the conduction bands have minima at Γ (one valley).", "The sums count the calculated bands' states within 1.2 eV of the band edges, with BoltzTraP2's limit on the Fermi function's argument (fd._FD_XMAX) set to 60. For the second set, our script finds the mean squared velocity at each energy in bins of 0.005 meV, on up to eight randomly shifted k-meshes.", "BoltzTraP2 interpolated the bands from 2,050 k-points that symmetry leaves distinct, and misses further points near the edges by about 1 meV. The crystal's lattice planes lie up to 9.0 Å apart, so each k-point near a band edge was put on a line of 16 across the zone, at right angles to those planes. As a check, the sums were repeated with lines of half as many, and with a Fourier series that is smoother from one line to the next, each time with other random shifts. That changes the given tables of Seebeck coefficients and conductivities by 4% or less, with a coefficient's size taken as at least 86 μV/K and at most 500. Any that it changes by over 5%, or doesn't give, is null, as is an axis's coefficient wherever its conductivity is. So is any mass or power factor that rests on one, or itself changes by over 10%, or whose best doping isn't settled."]}, "run_times": {"this_property": ["r²SCAN+SOC single point with band energies, 11 runs (30 atoms, 30 k-points): from 59 s (bands at 35 k-points) to 14 min (bands at 230 k-points) on 16 vCPUs, summing to 72 min.", "BoltzTraP2, band interpolation and Boltzmann transport, 3 runs (30 atoms, 28 bands): from 46 s (1,034 irreducible k-points) to 63 s (2,050 irreducible k-points) on 4 vCPUs (AMD EPYC), summing to 2.6 min.", "BoltzTraP2, band interpolation and search for valleys (30 atoms, 28 bands, 216 irreducible k-points): 3 s on 4 vCPUs (AMD EPYC).", "Together these used 19 vCPU-hours."]}}